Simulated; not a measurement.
{"subject": "Diffusion of Mg along the coincidence interface of Ru(0001) with O-terminated α-quartz SiO2(0001)", "series": ["Solutes and the host's own atoms diffusing along the coincidence interface of Ru(0001) with O-terminated α-quartz SiO2(0001), in which the moving element changes", "Diffusion of Mg along interfaces of Ru (hcp), in which the liner or cap changes"], "method": "Plane-wave PAW r²SCAN, at a cutoff of 540 eV, with no spin–orbit coupling, zero-point energy, tunnelling or entropy. The periodic cell has 159 sites and one defect, 9.8 Å from its images. Its size is fixed, as are the atoms at its second interface, 14.3 Å away through the Ru and 11.1 Å on the other side. The perfect crystal's cell has 96 sites, and meshes that are about as dense. A learned potential proposed the defect's forms and the hops between them, some of several atoms at once, from 4.5 Å into the Ru, where heights are negative, to 1.0 Å beyond the interface. The guest wasn't tried on the sites of the SiO2 or inside that, where it may lie lower. An optimiser of ours then relaxed on r²SCAN's forces the forms that might be lowest, and the forms and saddles of the lowest routes, aiming at 0.03 eV/Å, on 6 k-points and with a Gaussian smearing of 0.25 eV. Those runs had no spin. It passed by those of the host's hops that the potential, corrected by the case's DFT results, put about 0.3 eV or more under their route's top. For some lesser hop it found only a path that stays under the route's top, and no saddle. Hops in which atoms pass from site to site in a ring round the cell were left out. Each relaxed hop was traced from end to end, in steps that move no atom by more than about 1 Å, so a short one may have no points but its ends and its top. No frequencies were calculated. Each energy is a single point on 31 k-points, with a search for lower electronic states, extrapolated from a smearing of 0.15 eV. There the program solves a few k-points and interpolates to the rest, and the search's trials take a coarser mesh. The other methods are such single points on r²SCAN's deciding structures, on 31 k-points, scaled to their own volume of Ru: PBEsol (510 eV, lengths × 0.9954) and RPBE (510 eV, lengths × 1.0116). Lengths, charges and moments are r²SCAN's. A route is a chain of hops that carries Mg on without end, at least partly along the named direction, and its migration barrier is its highest point over that defect's lowest form. A guest and its vacancy or extra atom travel together, within about half the cell's width, so routes on which they part are left out. Each activation energy counts from the lowest state in its own cell, so where the interface binds the mover it can have a higher one than the crystal and still carry more. An activation energy adds the cost of forming that defect from the lowest state of Mg in the same cell, with the host's atoms taken from or given to the perfect crystal.", "known_errors": "In random cases without a gap, a second search, twice as hard and on another potential, changed the easiest direction's value by 0.03 eV on average (2% of the mean value), and by over 0.1 eV in 4 of 32, and the other direction's by 0.02 eV on average (1% of the mean value), and by over 0.1 eV in 3 of 32. In tests, mostly of metals' grain boundaries, a new search in a cell of about twice the area changed the easiest direction's value by 0.15 eV on average (8% of the mean value), and by over 0.1 eV in 7 of 12, and the other direction's by 0.13 eV on average (6% of the mean value), and by over 0.1 eV in 3 of 11. One ordered boundary or interface at 0 K isn't a real one, which is more disordered and has many routes.", "lab_check": "This sort missed its lab check, of activation energies along wires' interfaces. Differences between liners or caps were off by 0.39 eV, or 128% of their measured size. Real liners and caps are often amorphous, and ours are crystals.", "clean_interface": {"method": "r²SCAN", "surface_cells_of_wire_and_partner": [13, 4], "angle_between_their_shortest_lattice_vectors_deg": 13.9, "wire_strain_percent": 0, "partner_principal_strains_percent": [-0.9, -0.9], "wire_thickness_A": 14.3, "partner_thickness_A": 11.2, "wire_atoms_in_a_full_layer": 13, "wire_atoms_added_at_the_interface": 0, "wires_outer_layers": [{"atoms": 13, "spacing_from_the_partners_first_layer_A": 1.63}], "pairs_across_the_interface": {"Ru-O": {"shortest_A": 1.97, "within_2.54_A": {"pairs_per_nm2": 19.4, "mean_A": 2.16}}, "Ru-Si": {"shortest_A": 2.73, "within_3.08_A": {"pairs_per_nm2": 4.9, "mean_A": 2.97}}}, "work_of_parting_one_layer_within_the_wire_J_m2": 5.56, "found_by": "learned potentials' searches over translations and the number of the wire's atoms, with the lowest forms relaxed in r²SCAN. The orientation and termination were chosen, and the interface was kept sharp."}, "doubts": ["Some of these results are doubtful; see the notes after them."], "in_the_perfect_crystal": [{"defect": "Mg on a site", "searched": {"PET-MAD": {"starts": 5, "forms": 1}, "r²SCAN": {"forms": 1}}, "forms": [{"form": "A", "Mg": {"neighbours_A": {"Ru": [2.69, 2.69, 2.69, 2.69, 2.69, 2.69, 2.74, 2.74, 2.74, 2.74, 2.74, 2.74]}, "next_atom_beyond_those_A": 3.77, "Voronoi_volume_A3": 14.1, "from_the_nearest_Ru_site_A": 0.0, "Bader_charge_e": 1.6}, "over_the_lowest_form_eV": {"r²SCAN": 0.0}}], "lowest_form_over_the_lowest_state_of_Mg_here_eV": {"r²SCAN": 0.0, "PBEsol": 0.0, "RPBE": 0.0}}, {"defect": "Mg in place of Ru, with one Ru vacancy", "searched": {"PET-MAD": {"starts": 40, "forms": 9, "paths": 32}, "r²SCAN": {"forms": 5, "paths": 3, "further_tops_looked_at": 1}}, "forms": [{"form": "A", "Mg": {"neighbours_A": {"Ru": [2.64, 2.65, 2.68, 2.68, 2.73, 2.73, 2.73, 2.78, 2.79, 2.8, 2.81]}, "next_atom_beyond_those_A": 3.66, "Voronoi_volume_A3": 15.7, "from_the_nearest_Ru_site_A": 0.15, "Bader_charge_e": 1.59}, "emptiest_Ru_site_before_it_was_emptied": {"neighbours_A": {"Ru": [2.64, 2.64, 2.64, 2.64, 2.64, 2.64, 2.7, 2.7, 2.7, 2.7, 2.7, 2.7]}, "next_atom_beyond_those_A": 3.78, "Voronoi_volume_A3": 13.5}, "nearest_atom_to_that_site_now_A": 2.5, "Mg_to_that_A": 2.5, "over_the_lowest_form_eV": {"r²SCAN": 0.0}}, {"form": "B", "Mg": {"neighbours_A": {"Ru": [2.66, 2.66, 2.68, 2.68, 2.69, 2.72, 2.74, 2.74, 2.78, 2.79, 2.87]}, "next_atom_beyond_those_A": 3.66, "Voronoi_volume_A3": 15.6, "from_the_nearest_Ru_site_A": 0.12, "Bader_charge_e": 1.58}, "emptiest_Ru_site_before_it_was_emptied": {"neighbours_A": {"Ru": [2.64, 2.64, 2.64, 2.64, 2.64, 2.64, 2.7, 2.7, 2.7, 2.7, 2.7, 2.7]}, "next_atom_beyond_those_A": 3.78, "Voronoi_volume_A3": 13.5}, "nearest_atom_to_that_site_now_A": 2.59, "Mg_to_that_A": 2.59, "over_the_lowest_form_eV": {"r²SCAN": 0.07}}, {"form": "C", "Mg": {"neighbours_A": {"Ru": [2.69, 2.69, 2.69, 2.69, 2.69, 2.69, 2.73, 2.74, 2.74, 2.74, 2.74, 2.75]}, "next_atom_beyond_those_A": 3.76, "Voronoi_volume_A3": 14.1, "from_the_nearest_Ru_site_A": 0.0, "Bader_charge_e": 1.6}, "emptiest_Ru_site_before_it_was_emptied": {"neighbours_A": {"Ru": [2.64, 2.64, 2.64, 2.64, 2.64, 2.64, 2.7, 2.7, 2.7, 2.7, 2.7, 2.7]}, "next_atom_beyond_those_A": 3.78, "Voronoi_volume_A3": 13.5}, "nearest_atom_to_that_site_now_A": 2.61, "Mg_to_that_A": 4.68, "over_the_lowest_form_eV": {"r²SCAN": 0.22}}], "lowest_form_over_the_lowest_state_of_Mg_here_eV": {"r²SCAN": 2.55, "PBEsol": 2.73, "RPBE": 2.38}, "main_hops": [{"hop": 1, "between_forms": ["B", "B"], "atoms_that_move_A": [["Mg", 2.47]], "Mg_at_the_top": {"neighbours_A": {"Ru": [2.43, 2.48, 2.49, 2.56, 2.89, 2.89, 2.89, 2.89]}, "next_atom_beyond_those_A": 3.48, "Voronoi_volume_A3": 17.4, "Bader_charge_e": 1.58}, "top_over_its_two_ends_eV": {"r²SCAN": [0.76, 0.76]}, "top_over_the_lowest_form_eV": {"r²SCAN": 0.83}}, {"hop": 2, "between_forms": ["B", "B"], "atoms_that_move_A": [["Ru", 2.77]], "Ru_at_the_top": {"neighbours_A": {"Ru": [2.37, 2.45, 2.45, 2.82, 2.82, 2.82, 2.82], "Mg": [2.58]}, "next_atom_beyond_those_A": 3.48, "Voronoi_volume_A3": 16.9, "Bader_charge_e": -0.11}, "top_over_its_two_ends_eV": {"r²SCAN": [2.22, 2.22]}, "top_over_the_lowest_form_eV": {"r²SCAN": 2.3}}, {"hop": 3, "between_forms": ["B", "C"], "atoms_that_move_A": [["Ru", 2.62]], "Ru_at_the_top": {"neighbours_A": {"Ru": [2.4, 2.44, 2.44, 2.53, 2.81, 2.81, 2.83, 2.83]}, "next_atom_beyond_those_A": 3.47, "Voronoi_volume_A3": 16.8, "Bader_charge_e": 0.06}, "top_over_its_two_ends_eV": {"r²SCAN": [2.27, 2.12]}, "top_over_the_lowest_form_eV": {"r²SCAN": 2.34}}], "lowest_route_in_any_direction": {"hops_in_a_repeat": 5, "repeat_A": 2.7, "highest_hop": 3, "migration_barrier_eV": {"r²SCAN": 2.34, "PBEsol": 2.43, "RPBE": 2.16}}}, {"defect": "Mg as an interstitial, or on a site beside an interstitial Ru atom", "not_calculated": "The learned potential put this defect's forms, and any routes that it found, over 1 eV above another's."}], "at_the_interface": [{"defect": "Mg on a site", "searched": {"PET-MAD": {"starts": 42, "forms": 27}, "r²SCAN": {"forms": 1}}, "forms": [{"form": "A", "Mg": {"height_A": 0.94, "neighbours_A": {"O": [1.93, 1.97, 2.05, 2.09]}, "next_atom_beyond_those_A": 2.72, "Voronoi_volume_A3": 13.9, "from_the_nearest_Ru_site_A": 1.82, "Bader_charge_e": 1.74}, "over_the_lowest_form_eV": {"r²SCAN": 0.0}}], "lowest_form_over_the_lowest_state_of_Mg_here_eV": {"r²SCAN": 0.0, "PBEsol": 0.0, "RPBE": 0.0}}, {"defect": "Mg in place of Ru, with one Ru vacancy", "searched": {"PET-MAD": {"starts": 292, "forms": 340, "paths": 312}, "r²SCAN": {"forms": 24, "paths": 10, "further_tops_looked_at": 13}}, "forms": [{"form": "A", "Mg": {"height_A": 0.84, "neighbours_A": {"O": [1.92, 1.94, 2.04, 2.1]}, "next_atom_beyond_those_A": 2.74, "Voronoi_volume_A3": 13.9, "from_the_nearest_Ru_site_A": 1.7, "Bader_charge_e": 1.75}, "emptiest_Ru_site_before_it_was_emptied": {"height_A": -0.91, "neighbours_A": {"O": [2.09]}, "next_atom_beyond_those_A": 2.52, "Voronoi_volume_A3": 13.1}, "nearest_atom_to_that_site_now_A": 2.33, "Mg_to_that_A": 3.03, "host_atoms_well_off_their_sites": 2, "over_the_lowest_form_eV": {"r²SCAN": 0.0}}, {"form": "B", "Mg": {"height_A": 0.85, "neighbours_A": {"O": [1.92, 1.96, 2.05, 2.11]}, "next_atom_beyond_those_A": 2.75, "Voronoi_volume_A3": 14.1, "from_the_nearest_Ru_site_A": 1.72, "Bader_charge_e": 1.75}, "emptiest_Ru_site_before_it_was_emptied": {"height_A": -0.91, "neighbours_A": {"O": [2.09]}, "next_atom_beyond_those_A": 2.52, "Voronoi_volume_A3": 13.1}, "nearest_atom_to_that_site_now_A": 2.33, "Mg_to_that_A": 2.99, "host_atoms_well_off_their_sites": 2, "over_the_lowest_form_eV": {"r²SCAN": 0.02}}, {"form": "C", "Mg": {"height_A": 0.93, "neighbours_A": {"O": [1.94, 1.98, 2.05, 2.1]}, "next_atom_beyond_those_A": 2.73, "Voronoi_volume_A3": 14.1, "from_the_nearest_Ru_site_A": 1.82, "Bader_charge_e": 1.74}, "emptiest_Ru_site_before_it_was_emptied": {"height_A": -0.76, "neighbours_A": {"O": [2.07, 2.13]}, "next_atom_beyond_those_A": 2.55, "Voronoi_volume_A3": 12.5}, "nearest_atom_to_that_site_now_A": 1.98, "Mg_to_that_A": 3.4, "over_the_lowest_form_eV": {"r²SCAN": 0.06}}, {"form": "D", "Mg": {"height_A": 1.02, "neighbours_A": {"O": [1.9, 1.94, 2.01, 2.05]}, "next_atom_beyond_those_A": 2.68, "Voronoi_volume_A3": 13.8, "from_the_nearest_Ru_site_A": 2.03, "Bader_charge_e": 1.75}, "emptiest_Ru_site_before_it_was_emptied": {"height_A": -0.77, "neighbours_A": {"O": [2.22, 2.49], "Ru": [2.59, 2.59, 2.6, 2.62, 2.64, 2.64, 2.71, 2.8, 2.81]}, "next_atom_beyond_those_A": 3.45, "Voronoi_volume_A3": 13.7}, "nearest_atom_to_that_site_now_A": 2.5, "Mg_to_that_A": 3.24, "host_atoms_well_off_their_sites": 1, "over_the_lowest_form_eV": {"r²SCAN": 0.54}}, {"form": "E", "Mg": {"height_A": 0.86, "neighbours_A": {"O": [1.9, 1.92, 2.13]}, "next_atom_beyond_those_A": 2.79, "Voronoi_volume_A3": 14.6, "from_the_nearest_Ru_site_A": 1.73, "Bader_charge_e": 1.72}, "emptiest_Ru_site_before_it_was_emptied": {"height_A": -0.76, "neighbours_A": {"O": [2.07, 2.13]}, "next_atom_beyond_those_A": 2.55, "Voronoi_volume_A3": 12.5}, "nearest_atom_to_that_site_now_A": 1.84, "Mg_to_that_A": 3.63, "over_the_lowest_form_eV": {"r²SCAN": 0.82}}, {"form": "F", "Mg": {"height_A": 0.88, "neighbours_A": {"O": [1.93, 1.96, 2.11]}, "next_atom_beyond_those_A": 2.89, "Voronoi_volume_A3": 15.6, "from_the_nearest_Ru_site_A": 1.74, "Bader_charge_e": 1.72}, "emptiest_Ru_site_before_it_was_emptied": {"height_A": -0.87, "neighbours_A": {"O": [2.19, 2.76], "Ru": [2.52, 2.55, 2.56, 2.58, 2.65, 2.67, 2.7, 2.71, 2.75]}, "next_atom_beyond_those_A": 3.11, "Voronoi_volume_A3": 13.3}, "nearest_atom_to_that_site_now_A": 1.95, "Mg_to_that_A": 3.53, "over_the_lowest_form_eV": {"r²SCAN": 0.95}}, {"form": "G", "Mg": {"height_A": 0.85, "neighbours_A": {"O": [1.88, 1.95, 2.16]}, "next_atom_beyond_those_A": 2.72, "Voronoi_volume_A3": 15.2, "from_the_nearest_Ru_site_A": 1.76, "Bader_charge_e": 1.72}, "emptiest_Ru_site_before_it_was_emptied": {"height_A": -0.65, "neighbours_A": {"O": [2.22, 2.22]}, "next_atom_beyond_those_A": 2.55, "Voronoi_volume_A3": 13.4}, "nearest_atom_to_that_site_now_A": 2.45, "Mg_to_that_A": 2.8, "over_the_lowest_form_eV": {"r²SCAN": 1.46}}], "lowest_form_over_the_lowest_state_of_Mg_here_eV": {"r²SCAN": 0.55, "PBEsol": 0.64, "RPBE": 0.3}, "main_hops": [{"hop": 1, "between_forms": ["D", "F"], "atoms_that_move_A": [["Mg", 2.93]], "Mg_at_the_top": {"height_A": 0.68, "neighbours_A": {"O": [2.01, 2.06, 2.26]}, "next_atom_beyond_those_A": 2.52, "Voronoi_volume_A3": 15.9, "Bader_charge_e": 1.72}, "top_over_its_two_ends_eV": {"r²SCAN": [1.44, 1.03]}, "top_over_the_lowest_form_eV": {"r²SCAN": 1.98}}, {"hop": 2, "between_forms": ["one that isn't listed", "one that isn't listed"], "atoms_that_move_A": [["Ru", 2.68], ["O", 1.0], ["O", 0.85]], "Ru_at_the_top": {"height_A": -0.67, "neighbours_A": {"O": [2.15, 2.3], "Ru": [2.32, 2.42]}, "next_atom_beyond_those_A": 3.0, "Voronoi_volume_A3": 18.4, "Bader_charge_e": 0.54, "moment_muB": 1.61}, "top_over_the_lowest_form_eV": {"r²SCAN": 2.42}}, {"hop": 3, "between_forms": ["G", "E"], "atoms_that_move_A": [["Ru", 2.9]], "Ru_at_the_top": {"height_A": -0.87, "neighbours_A": {"O": [2.03], "Ru": [2.31, 2.39]}, "next_atom_beyond_those_A": 2.76, "Voronoi_volume_A3": 17.9, "Bader_charge_e": 0.32, "moment_muB": 1.14}, "top_over_its_two_ends_eV": {"r²SCAN": [1.08, 1.72]}, "top_over_the_lowest_form_eV": {"r²SCAN": 2.54}}], "lowest_route_along_[2-1-10]": {"highest_hop": 3, "migration_barrier_eV": {"r²SCAN": 2.54, "PBEsol": 2.53, "RPBE": 2.49}}, "lowest_route_along_[01-10]": {"highest_hop": 3, "migration_barrier_eV": {"r²SCAN": 2.54, "PBEsol": 2.53, "RPBE": 2.49}}}, {"defect": "Mg as an interstitial, or on a site beside an interstitial Ru atom", "searched": {"PET-MAD": {"starts": 310, "forms": 158, "paths": 292}, "r²SCAN": {"forms": 28, "paths": 11, "further_tops_looked_at": 10}}, "forms": [{"form": "A", "Mg": {"height_A": 1.38, "neighbours_A": {"O": [1.87, 2.01, 2.08, 2.08]}, "next_atom_beyond_those_A": 2.61, "Voronoi_volume_A3": 11.6, "from_the_nearest_Ru_site_A": 2.4, "Bader_charge_e": 1.72}, "over_the_lowest_form_eV": {"r²SCAN": 0.0}}, {"form": "B", "Mg": {"height_A": 1.36, "neighbours_A": {"O": [1.87, 1.96, 2.04, 2.16]}, "next_atom_beyond_those_A": 2.6, "Voronoi_volume_A3": 11.5, "from_the_nearest_Ru_site_A": 2.44, "Bader_charge_e": 1.72}, "host_atoms_well_off_their_sites": 1, "over_the_lowest_form_eV": {"r²SCAN": 0.05}}, {"form": "C", "Mg": {"height_A": 1.39, "neighbours_A": {"O": [1.94, 1.97, 2.03, 2.08, 2.11]}, "next_atom_beyond_those_A": 2.6, "Voronoi_volume_A3": 10.0, "from_the_nearest_Ru_site_A": 2.5, "Bader_charge_e": 1.73}, "host_atoms_well_off_their_sites": 5, "over_the_lowest_form_eV": {"r²SCAN": 0.1}}, {"form": "D", "Mg": {"height_A": 0.75, "neighbours_A": {"O": [1.9, 1.97, 2.17]}, "next_atom_beyond_those_A": 2.87, "Voronoi_volume_A3": 14.8, "from_the_nearest_Ru_site_A": 1.62, "Bader_charge_e": 1.7}, "Ru_atom_farthest_off_a_site": {"height_A": 0.94, "neighbours_A": {"O": [1.97, 2.0]}, "next_atom_beyond_those_A": 2.27, "Voronoi_volume_A3": 13.0, "from_the_nearest_Ru_site_A": 2.19}, "Mg_to_that_A": 3.28, "host_atoms_well_off_their_sites": 2, "over_the_lowest_form_eV": {"r²SCAN": 1.05}}, {"form": "E", "Mg": {"height_A": -0.19, "neighbours_A": {"O": [2.04]}, "next_atom_beyond_those_A": 2.57, "Voronoi_volume_A3": 15.2, "from_the_nearest_Ru_site_A": 0.7, "Bader_charge_e": 1.63, "moment_muB": 0.0}, "Ru_atom_farthest_off_a_site": {"height_A": 1.1, "neighbours_A": {"O": [2.0, 2.05]}, "next_atom_beyond_those_A": 2.29, "Voronoi_volume_A3": 12.8, "from_the_nearest_Ru_site_A": 2.29}, "Mg_to_that_A": 2.57, "host_atoms_well_off_their_sites": 1, "over_the_lowest_form_eV": {"r²SCAN": 2.9}}], "lowest_form_over_the_lowest_state_of_Mg_here_eV": {"r²SCAN": 0.8, "PBEsol": 0.71, "RPBE": 0.72}, "main_hops": [{"hop": 1, "between_forms": ["D", "E"], "atoms_that_move_A": [["Mg", 3.34], ["Ru", 2.76], ["O", 0.97]], "Mg_at_the_top": {"height_A": 1.76, "neighbours_A": {"O": [1.86, 1.93, 2.05]}, "next_atom_beyond_those_A": 2.5, "Voronoi_volume_A3": 13.7, "Bader_charge_e": 1.74, "moment_muB": 0.01}, "top_over_its_two_ends_eV": {"r²SCAN": [2.58, 0.74]}, "top_over_the_lowest_form_eV": {"r²SCAN": 3.63}}], "lowest_route_along_[2-1-10]": {"hops_in_a_repeat": 12, "repeat_A": {"[2-1-10]": 2.7, "[01-10]": 9.37}, "highest_hop": 1}, "lowest_route_along_[01-10]": {"hops_in_a_repeat": 12, "repeat_A": {"[2-1-10]": 2.7, "[01-10]": 9.37}, "highest_hop": 1}}], "result": {"in the perfect crystal": {"carried_in_r²SCAN_by": "Mg in place of Ru, with one Ru vacancy", "activation_energy_eV": {"r²SCAN": 4.9, "PBEsol": 5.16, "RPBE": 4.54}}, "along [2-1-10]": {"carried_in_r²SCAN_by": "Mg in place of Ru, with one Ru vacancy", "activation_energy_eV": {"r²SCAN": 3.09, "PBEsol": 3.17, "RPBE": 2.78}}, "along [01-10]": {"carried_in_r²SCAN_by": "Mg in place of Ru, with one Ru vacancy", "activation_energy_eV": {"r²SCAN": 3.09, "PBEsol": 3.17, "RPBE": 2.78}}, "segregation_energy_eV_negative_if_bound": {"r²SCAN": -3.69, "PBEsol": -3.36, "RPBE": -3.13}, "easiest_direction_less_the_perfect_crystal_eV": {"r²SCAN": -1.8, "PBEsol": -1.99, "RPBE": -1.75}, "with_the_segregation_energy_counted": {"about": "That difference plus the segregation energy is the change in the activation energy of the flux of Mg, while it's dilute and in equilibrium with the perfect crystal. A strongly bound one soon fills its sites, and then gains less.", "easiest_direction_less_the_perfect_crystal_eV": {"r²SCAN": -5.49, "PBEsol": -5.35, "RPBE": -4.88}, "agreement": "The methods agree on the sign. In r²SCAN, PBEsol and RPBE that flux has a lower activation energy along the interface. They span 0.61 eV, or 11% of the largest."}, "log10_rates": {"about": "The common logarithm of (kT/h) exp(−E/kT), per second, with that activation energy as E. The prefactor is assumed, and entropies and correlation are left out, so it may be off by a few powers of ten.", "at_100_C": {"easiest direction": {"r²SCAN": -28.8, "PBEsol": -29.9, "RPBE": -24.7, "spread": 5.2}, "perfect crystal": {"r²SCAN": -53.3, "PBEsol": -56.8, "RPBE": -48.4, "spread": 8.4}}, "at_400_C": {"easiest direction": {"r²SCAN": -10.0, "PBEsol": -10.6, "RPBE": -7.7, "spread": 2.9}, "perfect crystal": {"r²SCAN": -23.5, "PBEsol": -25.5, "RPBE": -20.8, "spread": 4.7}}}}, "structures": {"of": "Mg in place of Ru, with one Ru vacancy, at the interface, relaxed in r²SCAN", "cell_A": [[9.4652, 2.342, 0.0], [-6.7608, 7.0261, 0.0], [0.3336, -0.0335, 25.4261]], "interface_at_z_A": 12.71, "symbols": "Si Si Si Si O O O O O O O O Ru Ru Ru Ru Ru Ru Ru Ru Ru Ru Ru Ru Ru O O O O O O O O Si Si Si Si O O O O O O O O Si Si Si Si O O O O O O O O Si Si Si Si O O O O O O O O Si Si Si Si O O O O O O O O Ru Ru Ru Ru Ru Ru Ru Ru Ru Ru Ru Ru Ru Ru Ru Ru Ru Ru Ru Ru Ru Ru Ru Ru Ru Ru Ru Ru Ru Ru Ru Ru Ru Ru Ru Ru Ru Ru Ru Ru Ru Ru Ru Ru Ru Ru Ru Ru Ru Ru Ru Ru Ru Ru Ru Ru Ru Ru Ru Ru Ru Ru Ru Ru Ru Ru Ru Ru Ru Ru Ru Ru Ru Ru Ru Ru Mg", "lowest_form_A": [[6.59, 3.06, 21.91], [3.56, 6.03, 21.89], [2.09, 1.33, 21.9], [-1.09, 5.08, 21.99], [6.25, 1.89, 23.03], [3.45, 4.64, 22.68], [-4.71, 7.05, 22.89], [-0.81, 3.86, 23.06], [-1.66, 6.23, 23.01], [1.81, 2.61, 22.83], [3.22, 7.2, 22.99], [6.55, 4.45, 22.73], [-5.98, 7.07, 24.67], [-0.62, 2.4, 24.72], [-1.95, 4.68, 24.68], [-3.4, 7.06, 24.59], [2.08, 2.41, 24.73], [0.69, 4.68, 24.7], [-0.6, 7.06, 24.65], [4.86, 2.37, 24.68], [3.46, 4.68, 24.66], [2.1, 7.04, 24.68], [7.45, 2.32, 24.74], [6.18, 4.69, 24.66], [4.69, 7.06, 24.67], [-1.74, 7.22, 14.04], [1.97, 4.47, 13.68], [8.84, 2.12, 13.58], [-3.01, 3.54, 13.57], [0.54, 6.53, 13.27], [3.6, 2.34, 13.72], [-4.54, 5.67, 13.66], [-0.35, 2.4, 13.71], [1.07, 5.57, 14.47], [4.55, 1.54, 14.76], [-3.82, 4.53, 14.59], [-0.32, 1.01, 14.58], [5.77, 2.55, 15.17], [1.99, 6.41, 15.51], [1.26, 1.22, 15.09], [-2.77, 5.16, 15.64], [-0.13, 4.88, 15.31], [3.67, 1.26, 16.1], [4.57, 6.03, 15.46], [8.25, 3.17, 15.88], [6.79, 2.7, 16.41], [3.27, 5.96, 16.4], [2.11, 1.14, 16.5], [-1.36, 4.92, 16.37], [0.13, 8.31, 17.16], [3.04, 4.44, 16.92], [-5.0, 6.76, 17.16], [-1.4, 3.5, 17.14], [-1.18, 6.08, 17.46], [1.66, 2.33, 17.49], [3.39, 6.87, 17.73], [6.37, 3.83, 17.46], [-0.62, 7.37, 18.23], [2.35, 3.64, 18.15], [-5.58, 5.91, 18.4], [-2.21, 2.61, 18.22], [4.91, 1.09, 18.95], [1.25, 4.54, 18.92], [2.63, 8.97, 19.1], [6.16, 5.8, 19.02], [0.46, 6.99, 19.34], [3.44, 3.22, 19.24], [-4.38, 5.75, 19.48], [-1.13, 1.99, 19.24], [1.18, 5.73, 20.03], [4.36, 2.16, 20.02], [-3.56, 4.54, 20.17], [-0.42, 0.82, 20.1], [5.56, 3.0, 20.68], [2.65, 6.14, 20.55], [0.97, 1.33, 20.73], [-2.11, 4.96, 20.76], [0.36, 5.34, 21.35], [3.53, 1.38, 21.16], [5.06, 6.32, 21.4], [8.06, 2.72, 21.3], [8.52, 3.18, 1.3], [-2.32, 3.18, 1.3], [-3.66, 5.54, 1.26], [1.76, 0.84, 1.29], [0.4, 3.18, 1.32], [-0.96, 5.55, 1.28], [-2.3, 7.87, 1.28], [3.11, 3.19, 1.3], [1.75, 5.52, 1.28], [0.4, 7.87, 1.33], [5.81, 3.21, 1.32], [4.46, 5.53, 1.28], [3.08, 7.88, 1.31], [-6.37, 7.11, 3.43], [-0.96, 2.42, 3.44], [-2.32, 4.76, 3.42], [-3.66, 7.1, 3.42], [1.76, 2.42, 3.44], [0.4, 4.76, 3.43], [-0.96, 7.1, 3.43], [4.44, 2.42, 3.43], [3.1, 4.76, 3.43], [1.74, 7.09, 3.43], [7.16, 2.42, 3.45], [5.79, 4.77, 3.43], [4.46, 7.1, 3.42], [8.51, 3.2, 5.58], [-2.31, 3.21, 5.58], [-3.66, 5.56, 5.56], [1.75, 0.87, 5.57], [0.4, 3.21, 5.57], [-0.96, 5.55, 5.57], [-2.31, 7.89, 5.59], [3.09, 3.21, 5.59], [1.74, 5.54, 5.59], [0.39, 7.88, 5.58], [5.8, 3.2, 5.58], [4.45, 5.55, 5.56], [3.1, 7.89, 5.57], [0.4, 0.1, 7.69], [-0.95, 2.44, 7.7], [-2.3, 4.79, 7.71], [-3.67, 7.12, 7.71], [1.74, 2.44, 7.72], [0.38, 4.78, 7.74], [-0.97, 7.1, 7.74], [4.44, 2.43, 7.71], [3.09, 4.77, 7.71], [1.73, 7.1, 7.7], [7.14, 2.42, 7.7], [5.79, 4.76, 7.69], [4.45, 7.1, 7.68], [8.48, 3.2, 9.78], [-2.35, 3.21, 9.78], [-3.68, 5.57, 9.81], [3.08, -0.03, 11.93], [1.76, 0.91, 9.86], [-0.92, 5.58, 9.92], [-2.32, 7.89, 9.9], [3.05, 3.23, 9.86], [1.73, 5.54, 9.87], [0.36, 7.88, 9.84], [5.8, 3.2, 9.84], [4.46, 5.54, 9.81], [3.11, 7.88, 9.75], [-6.45, 7.05, 11.75], [-0.96, 2.42, 11.78], [-2.38, 4.7, 11.82], [0.41, 3.22, 9.84], [-1.08, 7.18, 12.13], [4.39, 2.46, 11.84], [3.08, 4.83, 11.92], [1.77, 7.17, 11.84], [7.17, 2.48, 11.86], [5.79, 4.82, 11.87], [4.38, 7.13, 11.82], [1.68, 2.58, 13.55]], "top_of_the_easiest_route_A": [[6.59, 3.06, 21.91], [3.56, 6.03, 21.89], [2.09, 1.33, 21.9], [-1.09, 5.08, 21.99], [6.25, 1.89, 23.03], [3.45, 4.64, 22.68], [-4.71, 7.05, 22.89], [-0.81, 3.86, 23.06], [-1.66, 6.23, 23.01], [1.81, 2.61, 22.83], [3.22, 7.2, 22.99], [6.55, 4.45, 22.73], [-5.98, 7.07, 24.67], [-0.62, 2.4, 24.72], [-1.95, 4.68, 24.68], [-3.4, 7.06, 24.59], [2.08, 2.41, 24.73], [0.69, 4.68, 24.7], [-0.6, 7.06, 24.65], [4.86, 2.37, 24.68], [3.46, 4.68, 24.66], [2.1, 7.04, 24.68], [7.45, 2.32, 24.74], [6.18, 4.69, 24.66], [4.69, 7.06, 24.67], [-1.79, 8.34, 13.48], [1.64, 4.2, 13.63], [8.84, 2.1, 13.61], [-2.94, 3.58, 13.59], [0.58, 6.56, 13.68], [4.38, 3.88, 13.49], [-4.72, 5.47, 13.83], [-0.76, 2.34, 13.85], [1.29, 5.45, 14.63], [4.68, 2.61, 14.45], [-3.67, 4.58, 14.64], [-0.29, 1.01, 14.62], [6.04, 2.98, 15.22], [2.57, 6.07, 15.36], [1.28, 1.23, 15.0], [-2.34, 5.44, 15.25], [0.18, 5.02, 15.73], [3.64, 2.06, 15.58], [5.16, 6.11, 15.88], [8.48, 3.0, 16.04], [6.97, 2.7, 16.5], [3.68, 6.11, 16.54], [2.22, 1.59, 16.26], [-1.25, 4.99, 16.45], [-0.01, 8.2, 16.99], [3.49, 4.8, 17.44], [-4.52, 7.34, 17.26], [-1.57, 3.53, 17.03], [-1.34, 6.06, 17.64], [1.74, 2.84, 17.17], [3.54, 7.44, 17.42], [6.59, 3.68, 17.71], [-0.7, 7.43, 18.24], [2.42, 3.87, 18.21], [-5.36, 6.35, 18.26], [-2.2, 2.7, 18.27], [4.87, 1.25, 18.89], [1.22, 4.74, 18.87], [2.74, 9.34, 18.89], [6.1, 5.91, 18.95], [0.41, 7.14, 19.37], [3.2, 3.16, 19.4], [-4.34, 5.9, 19.45], [-1.06, 2.32, 19.35], [1.15, 5.87, 20.03], [4.29, 2.19, 20.07], [-3.59, 4.64, 20.14], [-0.41, 1.0, 20.05], [5.48, 3.04, 20.74], [2.62, 6.21, 20.57], [0.96, 1.4, 20.76], [-2.13, 4.98, 20.76], [0.34, 5.4, 21.34], [3.55, 1.31, 21.19], [5.03, 6.36, 21.34], [8.01, 2.77, 21.16], [8.52, 3.17, 1.3], [-2.32, 3.17, 1.3], [-3.66, 5.53, 1.26], [1.76, 0.82, 1.29], [0.4, 3.16, 1.33], [-0.97, 5.53, 1.28], [-2.31, 7.85, 1.27], [3.11, 3.17, 1.31], [1.75, 5.51, 1.28], [0.4, 7.85, 1.33], [5.8, 3.19, 1.32], [4.46, 5.52, 1.28], [3.08, 7.86, 1.31], [-6.37, 7.07, 3.44], [-0.96, 2.38, 3.45], [-2.33, 4.73, 3.42], [-3.66, 7.07, 3.44], [1.76, 2.38, 3.44], [0.4, 4.73, 3.42], [-0.96, 7.07, 3.44], [4.44, 2.38, 3.44], [3.1, 4.72, 3.45], [1.75, 7.06, 3.44], [7.16, 2.39, 3.44], [5.79, 4.73, 3.44], [4.45, 7.06, 3.43], [8.5, 3.14, 5.57], [-2.32, 3.14, 5.57], [-3.67, 5.49, 5.58], [1.74, 0.81, 5.59], [0.39, 3.15, 5.58], [-0.97, 5.48, 5.57], [-2.31, 7.83, 5.58], [3.09, 3.15, 5.6], [1.74, 5.49, 5.6], [0.4, 7.84, 5.57], [5.8, 3.15, 5.6], [4.45, 5.49, 5.59], [3.1, 7.83, 5.6], [0.39, 0.02, 7.72], [-0.97, 2.35, 7.71], [-2.32, 4.7, 7.71], [-3.68, 7.03, 7.7], [1.74, 2.36, 7.72], [0.37, 4.7, 7.7], [-0.93, 7.02, 7.66], [4.45, 2.37, 7.73], [3.1, 4.7, 7.75], [1.74, 7.05, 7.72], [7.13, 2.35, 7.74], [5.77, 4.67, 7.74], [4.45, 7.03, 7.72], [8.5, 3.14, 9.82], [-2.36, 3.08, 9.81], [-3.7, 5.5, 9.84], [1.77, 0.78, 9.86], [0.34, 3.14, 9.82], [-1.0, 5.51, 9.86], [-2.29, 7.75, 9.72], [3.08, 3.14, 9.9], [1.73, 5.48, 9.86], [0.35, 7.78, 9.86], [5.75, 3.08, 9.97], [4.43, 5.44, 9.91], [3.11, 7.79, 9.83], [-6.44, 7.01, 11.82], [-0.98, 2.36, 11.87], [-2.4, 4.59, 11.82], [1.64, 2.4, 11.89], [0.38, 4.65, 11.84], [3.77, 1.31, 11.84], [3.05, 4.67, 12.03], [1.72, 7.02, 11.88], [7.28, 2.33, 11.92], [5.8, 4.75, 12.01], [4.43, 7.13, 11.9], [-1.37, 6.46, 13.67]]}, "notes_on_the_results": {"doubts": ["For Mg as an interstitial, or on a site beside an interstitial Ru atom, at the interface: the host can rebuild around it into a structure that is 1.97 eV lower in r²SCAN, at the relaxations' settings. That was set aside, so its forms here are only metastable, and a route through rebuilt ones might have a lower top.", "For Mg as an interstitial, or on a site beside an interstitial Ru atom, at the interface: it probably lies lower just beyond the searched zone, so it may not stay at the interface."]}, "run_times": ["search for forms and paths on the learned potential PET-MAD, 36 runs (95 to 160 atoms): 2 to 5,717 s each on 8 vCPUs (AMD EPYC, AMD EPYC 9755, Intel Xeon).", "search for forms and paths on the learned potential PET-MAD, 3 runs (158 to 160 atoms): 57 to 15,322 s each on 16 vCPUs (AMD EPYC, AMD EPYC 9755).", "force constants on the learned potential PET-MAD, from which DFT's optimiser starts, 34 runs (158 to 160 atoms): 40 to 409 s each on 8 vCPUs (AMD EPYC, AMD EPYC 9755, Intel Xeon).", "r²SCAN relaxations of forms, paths and saddles in the DFT code, 39 runs (158 to 160 atoms): 20 to 704 s each on one H100.", "r²SCAN single point, with a search for lower electronic states, in the DFT code, 19 runs (96 to 160 atoms): 43 to 90 s each on one H100.", "PBEsol stresses of the perfect crystal, for its lattice, in the DFT code (2 atoms): 13 s on 16 vCPUs (AMD EPYC).", "PBEsol single point, with a search for lower electronic states, in the DFT code, 7 runs (158 to 160 atoms): 25 to 51 s each on one H100.", "RPBE stresses of the perfect crystal, for its lattice, in the DFT code (2 atoms): 13 s on 16 vCPUs (AMD EPYC).", "RPBE single point, with a search for lower electronic states, in the DFT code, 7 runs (158 to 160 atoms): 27 to 39 s each on one H100.", "PBEsol single point, with a search for lower electronic states, in the DFT code (159 atoms): 32 s on one H200.", "RPBE single point, with a search for lower electronic states, in the DFT code (159 atoms): 28 s on one H200.", "r²SCAN relaxations of forms, paths and saddles in the DFT code, 8 runs (95 to 96 atoms): 257 to 861 s each on 8 vCPUs (AMD EPYC 9755).", "PBEsol single point, with a search for lower electronic states, in the DFT code, 5 runs (95 to 96 atoms): 311 to 798 s each on 8 vCPUs (AMD EPYC, AMD EPYC 9755).", "RPBE single point, with a search for lower electronic states, in the DFT code, 5 runs (95 to 96 atoms): 413 to 1,082 s each on 8 vCPUs (AMD EPYC, AMD EPYC 9755).", "r²SCAN single point, with a search for lower electronic states, in the DFT code, 6 runs (95 atoms): 1,429 to 1,666 s each on 8 vCPUs (AMD EPYC 9755).", "r²SCAN single point, with a search for lower electronic states, in the DFT code (96 atoms): 357 s on 16 vCPUs (AMD EPYC)."]}